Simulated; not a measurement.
{"material": "amorphous SiO₂/largely crystalline HfO₂ with an oxide layer of 75% Cs and 25% Pb", "family": "dipole layers between amorphous silica and largely crystalline hafnia", "design": {"dopant": "Cs", "codopant": "Pb", "share": 25}, "added_cations_1e14_per_cm2": {"Cs": 5.44, "Pb": 1.81}, "method": "Learned potentials made this structure. NEP89 quenched the two films, and PET-MAD relaxed them, and then, with every mass set to 25 u, melted the middle of the stack at 5000 K, held it at 3200 K for 4.5 ps, cooled it to 1400 K in 9 ps and then to 100 K, and relaxed it. r²SCAN at 500 eV (PAW, Γ point, dipole correction) then relaxed it for up to 12 steps, towards 0.12 eV/Å. Atoms tagged 0 stayed where the potentials put them, and those tagged 2 moved as one body. The undoped stacks' and crystalline oxides' values were calculated beforehand in the DFT code, with the same PAW files. A threshold shift is the vacuum step of a blank, which is the same stack with a layer of HfO₂, less this stack's.", "check_against_measurements": "This method missed its check: for six elements, differences between mean shifts were 0.32 V off, where 0.25 was allowed and predicting no change gives 0.44. That supports a large change's direction, and not its size. The other quantities are unchecked. No measured shift was compared for Cs. No measured shift was compared for Pb.", "limits": "There is no silicon channel, gate metal or fixed charge, and the layer was put at the interface by hand. The potentials have no explicit long-range electrostatics. PET-MAD's energies favour large dipoles more than r²SCAN's do, so it probably exaggerates differences between layers. The slab's free faces can set its gap. The melt's height is fixed by an assumed volume for each oxide, which the added thickness mostly repeats.", "note": "This is one small glass. Its step scatters from glass to glass by 0.6 to 1.2 V, depending on the layer, so only the mean of many is a prediction. A state's shares are as the DFT code divides it among the atoms, and another division would give other shares.", "zero_of_the_shifts": "The blank only adds HfO₂ to HfO₂, which should shift nothing, yet its vacuum step lies 0.26 ± 0.05 V from that of the stack with no layer, for an unknown cause. So the zero of these shifts is unsure by about that much, and those from the blank were mostly more negative than the measured ones.", "threshold_shift_of_all_cells_V": {"mean": -2.036, "standard_error": 0.105, "cells": 127, "mean_from_the_stack_with_no_layer": -1.767}, "r2SCAN": {"vacuum_step_hafnia_less_silica_eV": -1.1, "slab_gap_eV": 3.685, "highest_filled_state_shares": {"O": 0.77, "Si": 0.01, "Hf": 0.04, "Cs": 0.02, "Pb": 0.17}, "lowest_empty_state_shares": {"O": 0.45, "Si": 0.0, "Hf": 0.44, "Cs": 0.05, "Pb": 0.06}, "threshold_shift_V": 0.093, "largest_force_left_eV_per_angstrom": 0.107, "dopants": {"Cs": {"effective_coordination_number": 4.53, "oxygen_bond_angstrom": 3.043, "share_of_its_oxygens_on_Si": 0.63, "share_of_its_oxygens_on_Hf": 0.37}, "Pb": {"effective_coordination_number": 4.64, "oxygen_bond_angstrom": 2.396, "share_of_its_oxygens_on_Si": 0.1, "share_of_its_oxygens_on_Hf": 0.9}}, "Si_O_Si_bridges": 46, "oxygens_on_one_Si": 4, "O_O_bonds": 0}, "structure_from_the_learned_potentials": {"cell_angstrom": [10.5, 10.5, 30.0], "elements": "O Si O Si O O O O O O Si O Si O O O O Si O Si O O O Si O O Si O O O O Si Si Si O O Si O Si O O O O O O O Si Si Si O Si O Si Si O Si O O O O Si O Si Si O O O O O O Si O O Hf O O Hf Hf Hf Hf O Hf O O Hf O Hf Hf Hf Hf O Hf O O O Hf O O Hf Hf O O O O O O O O O O O Hf Hf O O O O O Hf O Hf Hf O Hf Hf O O O Hf O O O O O O O Hf O O O O O O O Cs O Cs Pb Cs Cs Cs Pb O O O O Cs", "tags": "0111001110100100101001000110011000001110001100011101000001111011111110112112122221121222211112211221122221221212112122212112111222211211111212111111111111111", "positions_angstrom": [[3.092, 1.121, 7.43], [2.087, 0.746, 12.87], [5.381, 6.441, 9.421], [6.618, 3.801, 11.343], [2.183, 6.984, 5.639], [3.866, 6.94, 7.68], [1.51, 2.128, 9.486], [9.718, 8.574, 9.329], [4.44, 0.782, 10.731], [9.058, 6.115, 8.348], [3.409, 10.029, 10.479], [5.565, 9.463, 7.272], [1.804, 0.98, 8.396], [10.198, 6.202, 10.558], [3.583, 2.873, 5.616], [0.832, 9.074, 6.278], [9.623, 2.706, 10.294], [8.568, 6.41, 6.838], [2.359, 10.185, 9.258], [7.041, 9.083, 7.833], [3.903, 4.361, 7.913], [0.037, 0.223, 10.572], [1.005, 6.893, 7.951], [4.42, 4.039, 6.399], [9.868, 6.897, 5.948], [4.258, 8.666, 10.327], [9.19, 9.906, 10.204], [9.535, 0.22, 5.269], [8.294, 2.97, 7.899], [1.141, 1.881, 12.118], [3.558, 3.215, 11.231], [8.001, 0.454, 5.802], [0.483, 0.132, 6.004], [3.167, 1.306, 5.825], [6.786, 10.088, 5.064], [8.024, 4.979, 6.215], [3.769, 4.825, 11.495], [6.327, 7.79, 11.656], [9.312, 5.575, 11.912], [7.524, 7.674, 7.08], [7.779, 2.079, 5.624], [0.487, 0.898, 7.451], [6.806, 8.756, 9.383], [8.665, 6.958, 12.505], [7.997, 10.326, 7.331], [5.934, 3.531, 6.606], [3.774, 6.914, 6.035], [8.3, 2.29, 9.396], [4.419, 1.995, 11.823], [2.514, 9.998, 11.858], [7.532, 3.424, 6.547], [5.437, 4.889, 11.397], [3.947, 5.738, 8.786], [5.308, 9.598, 5.675], [4.627, 8.132, 5.324], [0.841, 7.464, 6.427], [4.285, 0.281, 5.257], [6.954, 2.96, 10.003], [5.912, 2.555, 12.259], [8.498, 9.394, 11.558], [0.428, 1.804, 10.662], [4.343, 5.45, 5.571], [10.195, 6.973, 9.112], [5.674, 7.846, 10.171], [7.987, 4.571, 11.719], [7.414, 8.779, 13.917], [3.267, 5.432, 12.84], [3.102, 5.526, 10.134], [8.269, 0.652, 9.595], [1.712, 0.873, 5.193], [7.707, 8.268, 12.461], [10.302, 4.988, 12.964], [3.798, 3.093, 22.929], [6.614, 8.234, 19.416], [7.903, 3.034, 19.097], [8.999, 8.34, 24.884], [4.395, 6.647, 17.482], [10.296, 3.088, 24.512], [2.384, 8.341, 23.411], [5.048, 3.089, 24.513], [6.519, 10.089, 23.121], [6.67, 1.499, 19.754], [0.079, 3.385, 18.97], [9.048, 6.588, 22.926], [1.314, 7.945, 18.297], [8.998, 1.342, 24.883], [10.296, 6.588, 24.511], [10.297, 10.088, 24.512], [7.633, 1.339, 23.408], [1.375, 4.879, 19.392], [2.558, 8.277, 21.33], [3.8, 2.961, 20.82], [4.753, 1.036, 20.164], [9.048, 10.088, 22.926], [3.75, 8.342, 24.887], [6.77, 4.847, 19.278], [3.013, 6.246, 19.119], [3.749, 4.846, 24.888], [2.383, 4.842, 23.412], [3.862, 6.771, 20.854], [2.648, 3.168, 19.161], [0.94, 4.839, 24.934], [3.749, 1.342, 24.886], [8.999, 4.84, 24.884], [1.271, 6.591, 23.123], [0.102, 7.718, 20.028], [9.049, 3.089, 22.925], [6.192, 8.338, 24.932], [0.465, 8.915, 16.87], [6.521, 3.088, 23.123], [0.921, 1.345, 17.223], [5.047, 10.088, 24.513], [1.246, 1.656, 19.085], [6.001, 7.874, 17.59], [6.192, 1.339, 24.934], [3.87, 6.108, 15.791], [1.27, 3.089, 23.124], [1.27, 10.091, 23.124], [7.634, 4.839, 23.408], [7.797, 1.51, 21.297], [2.383, 1.34, 23.412], [9.17, 6.589, 20.799], [7.84, 8.166, 21.228], [7.633, 8.34, 23.409], [3.39, 10.063, 20.712], [2.856, 4.841, 21.233], [7.213, 10.186, 19.104], [3.798, 10.09, 22.928], [5.047, 6.588, 24.512], [6.519, 6.588, 23.121], [3.799, 6.592, 22.928], [7.929, 4.816, 21.213], [3.113, 8.264, 17.549], [0.941, 8.339, 24.936], [0.005, 4.974, 20.886], [2.544, 1.398, 21.305], [9.312, 3.209, 20.668], [5.768, 5.013, 17.639], [0.754, 6.033, 17.916], [0.941, 1.338, 24.936], [5.586, 3.415, 20.165], [6.192, 4.838, 24.934], [8.033, 6.54, 19.105], [4.837, 8.673, 20.291], [1.526, 4.083, 14.935], [1.372, 0.178, 14.155], [9.057, 0.304, 15.432], [2.238, 10.318, 16.3], [4.611, 8.3, 14.084], [1.245, 7.515, 12.957], [8.633, 6.876, 15.996], [9.515, 9.949, 20.626], [5.639, 6.324, 20.125], [3.576, 1.466, 13.148], [10.425, 1.547, 20.64], [1.957, 10.161, 19.31], [5.374, 3.985, 14.914]]}, "structure_after_r2SCAN": {"cell_angstrom": [10.5, 10.5, 30.0], "elements": "O Si O Si O O O O O O Si O Si O O O O Si O Si O O O Si O O Si O O O O Si Si Si O O Si O Si O O O O O O O Si Si Si O Si O Si Si O Si O O O O Si O Si Si O O O O O O Si O O Hf O O Hf Hf Hf Hf O Hf O O Hf O Hf Hf Hf Hf O Hf O O O Hf O O Hf Hf O O O O O O O O O O O Hf Hf O O O O O Hf O Hf Hf O Hf Hf O O O Hf O O O O O O O Hf O O O O O O O Cs O Cs Pb Cs Cs Cs Pb O O O O Cs", "tags": "0111001110100100101001000110011000001110001100011101000001111011111110112112122221121222211112211221122221221212112122212112111222211211111212111111111111111", "positions_angstrom": [[3.092, 1.121, 7.43], [2.098, 0.793, 12.83], [5.38, 6.441, 9.422], [6.674, 3.787, 11.354], [2.183, 6.984, 5.639], [3.866, 6.94, 7.68], [1.512, 2.148, 9.461], [9.732, 8.585, 9.289], [4.531, 0.725, 10.769], [9.058, 6.115, 8.348], [3.44, 10.025, 10.489], [5.565, 9.463, 7.272], [1.804, 0.98, 8.396], [10.209, 6.225, 10.558], [3.583, 2.873, 5.616], [0.832, 9.074, 6.278], [9.627, 2.713, 10.281], [8.568, 6.41, 6.838], [2.391, 10.203, 9.268], [7.041, 9.083, 7.833], [3.903, 4.361, 7.913], [0.058, 0.237, 10.562], [1.005, 6.893, 7.951], [4.42, 4.039, 6.399], [9.868, 6.897, 5.948], [4.262, 8.646, 10.342], [9.223, 9.902, 10.185], [9.535, 0.22, 5.269], [8.294, 2.97, 7.899], [1.15, 1.928, 12.087], [3.653, 3.152, 11.084], [8.001, 0.454, 5.802], [0.483, 0.132, 6.004], [3.167, 1.306, 5.825], [6.786, 10.088, 5.064], [8.024, 4.979, 6.215], [3.813, 4.745, 11.432], [6.35, 7.772, 11.664], [9.372, 5.591, 11.922], [7.524, 7.674, 7.08], [7.779, 2.079, 5.624], [0.487, 0.898, 7.451], [6.806, 8.751, 9.382], [8.682, 6.943, 12.54], [7.997, 10.326, 7.331], [5.934, 3.531, 6.606], [3.774, 6.914, 6.035], [8.313, 2.279, 9.387], [4.487, 1.989, 11.805], [2.523, 10.028, 11.855], [7.532, 3.424, 6.547], [5.478, 4.863, 11.343], [3.947, 5.738, 8.786], [5.308, 9.598, 5.675], [4.627, 8.132, 5.324], [0.841, 7.464, 6.427], [4.285, 0.281, 5.257], [6.974, 2.938, 10.014], [5.961, 2.56, 12.299], [8.531, 9.372, 11.531], [0.436, 1.822, 10.635], [4.343, 5.45, 5.571], [10.2, 6.976, 9.109], [5.682, 7.84, 10.181], [8.032, 4.571, 11.736], [7.459, 8.835, 13.879], [3.33, 5.231, 12.83], [3.108, 5.513, 10.136], [8.29, 0.644, 9.587], [1.712, 0.873, 5.193], [7.739, 8.257, 12.441], [10.374, 4.973, 12.94], [3.447, 3.752, 22.849], [6.25, 8.898, 19.344], [7.532, 3.722, 19.008], [8.648, 8.998, 24.804], [4.062, 7.335, 17.323], [9.944, 3.747, 24.432], [2.033, 9.0, 23.331], [4.696, 3.748, 24.434], [6.168, 10.748, 23.042], [6.298, 2.19, 19.661], [-0.28, 4.069, 18.89], [8.697, 7.247, 22.846], [0.98, 8.664, 18.358], [8.647, 2.001, 24.804], [9.944, 7.247, 24.432], [9.946, 10.747, 24.433], [7.281, 1.998, 23.328], [1.043, 5.531, 19.353], [2.207, 8.934, 21.237], [3.432, 3.609, 20.736], [4.387, 1.716, 20.097], [8.696, 10.747, 22.846], [3.398, 9.001, 24.807], [6.377, 5.521, 19.198], [2.728, 6.845, 19.029], [3.398, 5.504, 24.808], [2.032, 5.501, 23.332], [3.521, 7.428, 20.762], [2.294, 3.805, 19.069], [0.588, 5.498, 24.854], [3.398, 2.001, 24.806], [8.648, 5.499, 24.805], [0.919, 7.25, 23.043], [-0.298, 8.449, 20.032], [8.698, 3.748, 22.846], [5.841, 8.997, 24.852], [0.172, 9.575, 16.886], [6.17, 3.747, 23.043], [0.544, 1.977, 17.144], [4.696, 10.747, 24.433], [0.857, 2.327, 18.992], [5.648, 8.545, 17.508], [5.84, 1.998, 24.855], [3.679, 7.071, 15.522], [0.919, 3.748, 23.045], [0.919, 10.75, 23.044], [7.282, 5.498, 23.328], [7.413, 2.182, 21.208], [2.031, 1.999, 23.332], [8.793, 7.25, 20.73], [7.473, 8.835, 21.151], [7.281, 8.998, 23.329], [3.043, 10.728, 20.645], [2.472, 5.493, 21.156], [6.805, 10.855, 19.049], [3.447, 10.749, 22.848], [4.695, 7.247, 24.432], [6.168, 7.247, 23.041], [3.448, 7.251, 22.848], [7.561, 5.475, 21.132], [2.786, 8.944, 17.582], [0.59, 8.998, 24.856], [-0.36, 5.646, 20.817], [2.178, 2.055, 21.23], [8.94, 3.886, 20.582], [5.342, 5.681, 17.576], [0.412, 6.758, 17.953], [0.59, 1.997, 24.856], [5.216, 4.085, 20.093], [5.84, 5.497, 24.854], [7.674, 7.195, 19.023], [4.471, 9.332, 20.195], [1.62, 4.0, 14.814], [1.389, 0.264, 14.133], [9.034, 0.736, 14.821], [2.003, 10.91, 16.392], [4.868, 9.498, 14.418], [1.586, 7.462, 13.228], [8.667, 7.288, 16.113], [9.088, 10.635, 20.523], [5.328, 7.001, 20.126], [3.581, 1.516, 13.105], [10.047, 2.221, 20.56], [1.587, 10.823, 19.259], [5.691, 5.416, 14.426]]}, "run_times": ["melt and quench of 2 cells with the learned potential PET-MAD, 64 runs (157 atoms): 2,016 to 4,639 s each on 4 vCPUs (AMD EPYC, Intel Xeon).", "r²SCAN relaxation, 127 runs (157 atoms): 111 to 1,214 s each on 16 vCPUs (AMD EPYC, Intel Xeon).", "HSE06 single point, 4 runs (157 atoms): 427 to 659 s each on 16 vCPUs (AMD EPYC)."]}